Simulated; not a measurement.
{"formula": "LaPd2Ag3", "space_group": "P6/mmm", "property": "orbital make-up of the electronic states", "method": {"name": "r²SCAN, with Löwdin's projections of the states", "program": "our DFT code", "known_error": "In our tests on 61 crystals, our DFT code and VASP agreed within 0.05 eV on a centre and 1 point on a share nine times in ten, but another choice of orbitals often changes a share by 10 to 60% of itself, and typically moves a centre by 0.1 eV, or by 0.3 for an early metal's d and 0.7 for a metal's p."}, "notes": ["Our DFT code projects the states on free atoms' orbitals, made orthogonal by Löwdin's method, and our own script averages over energy, so counts and shares are approximate.", "A shell's centre is the mean energy of the middle 80% of its filled states, over all its element's atoms, and its marks are the means around their 10% and 90% points. Its count includes its share of the bonds, so a formally empty shell has one too.", "Energies are from the Fermi level, and states are counted down to −12 eV, or −17 for La 5d. A shell may have gaps between its marks, so its centre is a mean and needn't be a level. Weight in a distant band can pull a mark far out, and the centre too.", "Densities of states are of both spins, and are converged to about 5%, except beside narrow peaks and in dips. Those at the Fermi level are averaged over about 0.1 eV, so beside a steep edge they take in its tail.", "The d shell of La is wide enough to take in part of the neighbours' states, so its weight in the filled states and at the Fermi level can be too high.", "The f shell of La is empty in the free atom, so its count is mixed in from other states, and its weight in the filled states and at the Fermi level depends much on the projection."], "caution": "Some of these results are doubtful; see the notes after them.", "values": {"filled_shells": {"La 5d": {"electrons_per_atom": 1.9, "centre_eV": -2.74, "lower_mark_eV": -5.4, "upper_mark_eV": -0.3}, "La 4f": {"electrons_per_atom": 0.2, "centre_eV": -2.34, "lower_mark_eV": -4.8, "upper_mark_eV": -0.4}, "Pd 4d": {"electrons_per_atom": 9.4, "centre_eV": -2.71, "lower_mark_eV": -4.6, "upper_mark_eV": -1.7}, "Ag 4d": {"electrons_per_atom": 9.8, "centre_eV": -5.0, "lower_mark_eV": -6.2, "upper_mark_eV": -3.3}}, "states_at_the_fermi_level_per_eV_per_atom": 0.29, "mean_states_per_eV_per_atom_in_ranges_from_the_fermi_level": {"−1.5 to 0 eV": 0.35, "−0.3 to 0 eV": 0.28, "0 to 0.3 eV": 0.39, "0 to 1.5 eV": 0.63}, "shares_at_the_fermi_level_percent": {"La 5d": 37, "Pd 4d": 11, "Ag 4d": 7, "La 4f": 3, "the rest": 42}, "states_at_the_fermi_level_per_eV_per_atom_of_its_element": {"La 5d": 0.64, "La 4f": 0.048, "Pd 4d": 0.095, "Ag 4d": 0.042}}, "structure": {"cell": {"a": 5.455, "c": 4.624}, "sites": [["La", "1a", 0, 0, 0], ["Pd", "2c", "1/3", "2/3", 0], ["Ag", "3g", 0.5, 0, 0.5]], "relaxed_in": "r²SCAN", "starting_structure": "a calculated one from the Alexandria database"}, "ground_state": {"method": "r²SCAN", "program": "our DFT code", "energy_above_hull_meV_per_atom": 14, "magnetic_order": "none"}, "notes_on_the_results": {"notes": ["Within 1.5 eV of the Fermi level the density of states, per eV and atom and averaged over about 0.1 eV, is highest (1.10) at +0.85 eV. Within 1.5 eV of the Fermi level it is lowest (0.20) at −1.10 eV.", "The rest of the states lies in shells that aren't named, such as most elements' outer s, or in no orbital, as between the atoms. At the Fermi level it is so large that the named shells are a poor description. Most metals' empty p shells aren't projected on, so their neighbours' counts and shares take in part of that weight."]}, "run_times": {"this_property": ["Our DFT code, r²SCAN single point with density of states (6 atoms, 8×8×8 k-mesh, 14×14×14 k-mesh for the density of states): 30 s on 4 vCPUs (AMD EPYC)."]}}